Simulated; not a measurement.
{"formula": "CsHgIn2Br8", "space_group": "R-3", "property": "electric field gradients and quadrupole couplings", "method": {"name": "r²SCAN+rVV10", "program": "dft", "known_error": "These runs use the DFT code's usual PAW data, as the ground state did."}, "notes": ["The gradients are for atoms at rest. Vzz is the tensor's principal value of largest size. A coupling is the size of eQVzz/h, for the isotope's tabulated quadrupole moment Q (Stone, IAEA, INDC(NDS)-0833, 2021). A site's number counts its element's sites in the structure's order.", "Spin–orbit coupling is left out, which can move the gradients at and beside Hg and In. In our tests it moved some heavy elements' by next to nothing, and Bi's in Bi₂Se₃ by over half.", "We haven't compared a gradient at Hg with measurement, so the known error doesn't cover it.", "The gradients are those of the magnetic state, whose order, uneven filling of the orbitals or slight distortion can give a site a gradient or an asymmetry that the structure's symmetry forbids. Where it makes a site's atoms differ, the largest is given. An NQR line leaves out the hyperfine field of that order, which would split it.", "The remaining notes are on the crystal's structure and ground state.", "r²SCAN+rVV10 can choose the wrong magnetic order, or give one to a crystal that really has none."], "caution": "The crystal's structure or ground state is in some doubt; see the notes after the results.", "values": {"sites": {"Cs": {"Vzz_1e21_V_per_m2": -2.57, "asymmetry": 0.01, "isotope": "133Cs", "quadrupole_coupling_size_MHz": 0.213, "highest_NQR_line_MHz": 0.046}, "Hg": {"Vzz_1e21_V_per_m2": -0.26, "asymmetry": 0.05, "Vzz_axis": "along c", "isotope": "201Hg", "quadrupole_coupling_size_MHz": 2.47, "highest_NQR_line_MHz": 1.24}, "In": {"Vzz_1e21_V_per_m2": -0.43, "asymmetry": 0.14, "isotope": "115In", "quadrupole_coupling_size_MHz": 7.93, "highest_NQR_line_MHz": 1.32}, "Br1": {"Vzz_1e21_V_per_m2": 35.4, "asymmetry": 0.0, "isotope": "79Br", "quadrupole_coupling_size_MHz": 264, "highest_NQR_line_MHz": 132}, "Br2": {"Vzz_1e21_V_per_m2": 34.1, "asymmetry": 0.43, "isotope": "79Br", "quadrupole_coupling_size_MHz": 255, "highest_NQR_line_MHz": 131}}}, "structure": {"cell": {"a": 7.064, "c": 29.389}, "sites": [["Cs", "3a", 0, 0, 0], ["Hg", "3b", 0, 0, 0.5], ["In", "6c", 0, 0, 0.2524], ["Br", "6c", 0, 0, 0.3381], ["Br", "18f", 0.0147, 0.3092, 0.8923]], "relaxed_in": "r²SCAN+rVV10", "starting_structure": "a calculated one from the Alexandria database"}, "ground_state": {"method": "r²SCAN+rVV10", "program": "dft", "energy_above_hull_meV_per_atom": 111, "magnetic_order": "antiferromagnetic"}, "notes_on_the_results": {"notes": ["The remaining notes are on the crystal's structure and ground state.", "In r²SCAN+rVV10, a gap as narrow as this crystal's is often half the real one, or less."]}, "run_times": {"this_property": ["r²SCAN+rVV10 single point with electric field gradients (24 atoms, 128 k-points, spin-polarised): 1.8 min on 16 vCPUs (Intel Xeon)."]}}